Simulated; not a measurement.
{"title": "Diffusion of Fe through ordered TiTaN₂, by N vacancies", "series": ["Fe in conducting nitrides, on a non-metal's site", "Guests in ordered TiTaN₂, on the N site"], "method": "Plane-wave PAW DFT in our DFT code, in a neutral periodic cell of the ideal crystal, of fixed size, at 0 K, with no zero-point energy or spin–orbit coupling. The learned potential PET-OMat-S 1.0 proposed starting structures, and gives none of the values. r²SCAN relaxed them with quicker settings: a 2×2×2 k-mesh, a smearing of 0.2 eV, coarser grids, larger cores for a host's late metals, and plane waves that fade out around 390 eV. r²SCAN's energies are single points at those structures, on a 6×6×6 mesh (interpolated from a coarser one) with that cutoff at 510 eV and a search for lower electronic and magnetic states, and are extrapolated from a smearing of 0.1 eV to none. PBEsol, RPBE and optB86b-vdW gave single points on the coarse mesh, with spin only where r²SCAN has moments and with those structures stretched to each one's own lattice, and take r²SCAN's correction for the mesh. Tantalum has 13 valence electrons.", "search": "The potential found 25 forms and tried 100 paths between them. r²SCAN then made 22 relaxations, screened the saddles that could matter by single points, and made 20 climbing-image elastic bands, from bent starts. No saddle's vibrations were calculated. The search allows one vacancy, within 5.5 Å of the guest, and at most one host atom on a wrong site, so it leaves out clusters of vacancies. This is diffusion through the perfect lattice, while in a real film grain boundaries are often much faster.", "definitions": "The migration barrier is the highest saddle of the lowest path found on which the guest can travel without end, over the defect's lowest form. The pair has to travel as a whole, so the vacancy must also get round the guest, or leave it and come back. A binding energy is positive where the two attract. The activation energies are the highest saddle over the lone guest on its site, with and without the cost of making the vacancy, and hold at low temperature while few guests are paired. But where a vacancy costs less than the binding energy, most guests on these sites are paired in equilibrium, so the one with equilibrium vacancies counts from the pair, and equals the migration barrier. Clusters aren't allowed for. A guest that prefers another sort of site has to pay that difference too. A removed host atom joins its own pure element (hexagonal close-packed Ti; body-centred cubic Ta; N₂ gas), so energies for different sites aren't for one equilibrium. A relaxation volume is by how much the defect would swell the crystal at a fixed shape (which the bulk modulus also assumes), and directions are on the conventional cell's three axes.", "known_errors": "Against measurements, the main method's activation energies with equilibrium vacancies, taken at a pure element's chemical potential or midway between the two and not at these records' narrower limits, were 51% off on average (2.25 eV, and at worst 101% too high, for Mo in MoSi₂) for 10 cases in TiC, ZrC, NbC, NiAl, MoSi₂, TiSi₂, CoSi₂ and TiN, and 9 were too high. That misses our mark for the values. The other functionals erred alike. The cell's size and the search's limits explain a part. The rest, which wasn't tested, is probably that real samples are off stoichiometry, and diffuse by clusters of defects or along boundaries. So diffusion in a real film may be many decades faster. The barrier wasn't checked apart from the other terms. In tests, a final mesh 1.6 times as dense moved 9 barriers by 0.01 eV on average (0.4% of their size, and 0.03 eV at most), and 21 vacancies' formation energies by 0.03 eV on average (1.4% of their size, and 0.13 eV at most). Cells of twice the size moved 14 barriers by 0.09 eV on average (3.0% of their size, and 0.39 eV at most), and 12 vacancies' formation energies by 0.07 eV on average (2.3% of their size, and 0.29 eV at most). VASP in our DFT code's place moved 7 barriers by 0.01 eV on average (0.3% of their size, and 0.02 eV at most), and 4 vacancies' formation energies by 0.01 eV on average (0.3% of their size, and 0.02 eV at most). The search can miss a lower path or form. Of 53 routes that a test searched again, twice as hard and with other potentials, 4 ended with a saddle or a resting form over 0.1 eV lower, and 2 with one that much higher, by up to 23% of the barrier. Binding energies are less sure in proportion. The denser mesh moved 7 of them by 0.03 eV on average (9% of their size, and 0.06 eV at most), and the larger cells moved 10 by 0.04 eV (10%, and 0.14 eV at most).", "host": {"name": "ordered TiTaN₂", "structure": "rock salt with its two metals in the γ-LiFeO₂ order, as a model of the random alloy", "space_group": "I4_1/amd (141)", "r²SCAN lattice constants, Å": [4.319, 4.319, 8.647], "r²SCAN bulk modulus, GPa": 322, "supercell": "128 sites, at least 12.22 Å from their images", "formation energy, eV per atom": {"r²SCAN": -1.5, "PBEsol": -1.53, "RPBE": -1.12, "optB86b-vdW": -1.53}, "r²SCAN mean Bader charges, e": {"Ti": 1.74, "Ta": 2.06, "N": -1.9}}, "values": {"migration barrier, eV": {"r²SCAN": 2.34, "PBEsol": 2.14, "RPBE": 2.0, "optB86b-vdW": 2.23}, "vacancy's formation energy, eV": {"against pure N": {"r²SCAN": 1.84, "PBEsol": 2.62, "RPBE": 1.51, "optB86b-vdW": 2.46}}, "activation energy with equilibrium vacancies, eV": {"against pure N": {"r²SCAN": 4.14, "PBEsol": 4.26, "RPBE": 3.24, "optB86b-vdW": 4.31}}, "binding energy of the lowest pair, eV": {"r²SCAN": 0.05, "PBEsol": 0.5, "RPBE": 0.27, "optB86b-vdW": 0.38}, "activation energy at a fixed concentration of vacancies, eV": {"r²SCAN": 2.3, "PBEsol": 1.64, "RPBE": 1.73, "optB86b-vdW": 1.85}, "r²SCAN binding energy of a pair 5.29 Å apart, partly with the quicker settings, eV": -0.11, "the path's highest hop that moves the guest": {"in which": "the guest moves 2.49 Å", "its top over the lowest pair, eV": {"r²SCAN": 1.08, "PBEsol": 0.93, "RPBE": 0.93, "optB86b-vdW": 1.0}}, "directions": "That barrier is for travel along [0 1 0] or any equivalent. A vacancy that goes further than 5.5 Å from the guest wasn't tried, and might open more directions at that barrier.", "migration barrier in all three dimensions (an upper bound), eV": {"r²SCAN": 2.4, "PBEsol": 2.22, "RPBE": 2.03, "optB86b-vdW": 2.3}, "agreement": "r²SCAN, PBEsol, RPBE and optB86b-vdW put the migration barrier from 2.00 to 2.34 eV, a spread of 15% of r²SCAN's value."}, "rates": {"about": "Each is log₁₀ of a rate in s⁻¹, as ν exp(−E/kT) with that functional's energy. ν is 15 THz, the frequency in a sine-shaped well of the limiting hop's r²SCAN height, length and mass. That leaves out the entropy and the number of equivalent hops, which can add two or more decades, and an error of 0.1 eV is 0.75 decades at 400 °C.", "one pair's passages over the highest saddle": {"100 °C": {"r²SCAN": -18.5, "PBEsol": -15.8, "RPBE": -13.9, "optB86b-vdW": -17.0}, "400 °C": {"r²SCAN": -4.4, "PBEsol": -2.9, "RPBE": -1.8, "optB86b-vdW": -3.5}, "800 °C": {"r²SCAN": 2.2, "PBEsol": 3.1, "RPBE": 3.8, "optB86b-vdW": 2.7}}}, "the lowest form, in r²SCAN": {"form": "The guest is on a site of N, 0.07 Å from its centre. Empty site: N (4.3 Å from the guest).", "guest's nearest atoms' distances, Å": {"Ti": [2.15, 2.18, 2.19], "Ta": [2.25, 2.29, 2.33]}, "guest's Bader charge, e": -1.5, "guest's Bader volume, Å³": 13.9, "guest's moment, μB": 0.0, "relaxation volume, Å³": 7.4, "atoms around the guest (x y z from it, Å)": "Ti -0.03 0.01 2.15; Ti 0.01 -2.18 -0.09; Ti 0.00 2.19 -0.10; Ta -2.24 0.00 -0.10; Ta 0.01 0.01 -2.29; Ta 2.33 0.01 -0.09; N 0.00 2.18 2.10; N -0.02 -2.19 2.10; N 2.16 0.00 2.18; N -2.26 0.02 2.12; N 2.16 2.23 -0.11; N 2.16 -2.23 -0.12; N -2.23 -2.17 -0.08; N -2.25 2.17 -0.11; N -0.04 -2.19 -2.25; N -0.04 2.20 -2.25; N 2.16 0.01 -2.32; N -2.22 -0.01 -2.28"}, "the highest saddle, in r²SCAN": {"on a hop in which": "an atom of N moves 1.89 Å", "that atom's nearest atoms' distances, Å": {"Fe": [1.83], "Ti": [1.91], "Ta": [1.98, 2.05]}, "guest's nearest atoms' distances, Å": {"N": [1.83], "Ti": [2.16, 2.23, 2.35], "Ta": [2.24, 2.35, 2.38]}, "guest's Bader charge, e": -1.11, "guest's Bader volume, Å³": 12.9, "guest's moment, μB": 0.0, "relaxation volume, Å³": 12.4, "atoms around the guest (x y z from it, Å)": "N 1.16 0.56 1.30; Ti -0.09 -2.15 -0.20; Ti 0.07 2.23 -0.15; Ta -2.24 0.07 -0.14; Ta -0.03 0.04 -2.34; Ti -0.29 -0.12 2.33; Ta 2.37 -0.02 -0.25; N -0.03 -2.18 2.04; N 2.14 -2.18 -0.18; N -2.24 -2.18 -0.18; N -2.34 -0.03 2.08; N -2.24 2.20 -0.19; N -0.03 2.23 -2.27; N 2.25 2.25 -0.24; N -0.01 -2.18 -2.33; N 2.17 0.00 -2.39; N -2.22 -0.01 -2.35"}, "path": {"about": "Energies here are r²SCAN's with the quicker settings, over form A, which is the lowest with the final ones. These hops can be repeated without end, and each round advances the guest by 2.16 Å along [0 1 0] on average.", "forms": {"A": {"energy, eV": 0.0, "form": "The guest is on a site of N, 0.07 Å from its centre. Empty site: N (4.3 Å from the guest)."}, "B": {"energy, eV": 0.11, "form": "The guest is on a site of N, 0.26 Å from its centre. Empty site: N (2.8 Å from the guest)."}, "C": {"energy, eV": 2.09, "form": "The guest is on a site of N, 0.09 Å from its centre. Empty or shared sites: N (3.0 Å from the guest), N (3.0 Å from the guest). An atom of N lies off the sites, 1.81 Å from the guest."}, "D": {"energy, eV": 0.27, "form": "The guest is on a site of N, 0.18 Å from its centre. Empty site: N (2.9 Å from the guest)."}}, "hops": [{"from": "B", "to": "C", "in which": "an atom of N moves 1.89 Å", "top, eV": 2.32}, {"from": "C", "to": "D", "in which": "an atom of N moves 1.83 Å", "top, eV": 2.31}, {"from": "D", "to": "C", "in which": "an atom of N moves 1.83 Å", "top, eV": 2.31}, {"from": "C", "to": "B", "in which": "an atom of N moves 1.89 Å", "top, eV": 2.32}, {"from": "B", "to": "B", "in which": "the guest moves 2.49 Å", "top, eV": 1.03}]}, "run_times": ["r²SCAN relaxation of the perfect supercell, in our DFT code (128 atoms): 82 s on 16 vCPUs (AMD EPYC).", "r²SCAN single points at the full cutoff, on the fine mesh with a search for lower electronic states, and on the coarse mesh, in our DFT code, 2 runs (127 to 128 atoms): 733 to 827 s each on 32 vCPUs (AMD EPYC).", "single points in PBEsol, RPBE, optB86b-vdW, in our DFT code, 2 runs (127 to 128 atoms): 118 to 195 s each on 8 vCPUs (AMD EPYC).", "relaxations of a reference crystal or molecule in each functional, in our DFT code, 10 runs (1 to 8 atoms): 5 to 110 s each on 8 vCPUs (AMD EPYC).", "a search for forms and paths with the learned potential PET-OMat-S 1.0, which only proposes structures (127 atoms): 1,773 s on 8 vCPUs (AMD EPYC).", "a stretch of the search for the lowest path, which is many r²SCAN relaxations and elastic bands, in our DFT code (127 atoms): 747 s on one H100.", "r²SCAN single points at the full cutoff, on the fine mesh with a search for lower electronic states, and on the coarse mesh, in our DFT code, 6 runs (127 to 128 atoms): 44 to 72 s each on one H100.", "single points in PBEsol, RPBE, optB86b-vdW, in our DFT code, 2 runs (127 to 128 atoms): 15 to 71 s each on one H100.", "a search for single sites' forms with the learned potential PET-OMat-S 1.0, which only proposes structures, 2 runs (127 to 128 atoms): 79 to 426 s each on 4 vCPUs (AMD EPYC).", "r²SCAN relaxations of one site, in our DFT code, 2 runs (127 to 128 atoms): 265 to 412 s each on 8 vCPUs (AMD EPYC, AMD EPYC 9755)."]}